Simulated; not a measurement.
{"formula": "RbClO3", "space_group": "R3m", "property": "relaxed structure and ground state", "method": {"name": "PBE", "program": "dft", "in_general": "The crystal is relaxed with density functional theory in a plane-wave PAW code, using PBE, a GGA functional, with spin. DFT starts from a learned potential's guess (PET-MAD or PET-OMat) where that lies near the starting structure, and from the starting structure too where the guess goes far. A few collinear magnetic orders are tried wherever a moment survives, and the relaxation keeps the starting symmetry unless such an order lowers it. All this is at 0 K, for perfectly ordered crystals, without zero-point energy, spin–orbit coupling, a Hubbard U or long-range dispersion forces."}, "structure": {"cell": {"a": 6.046, "c": 9.524}, "sites": [["Rb", "3a", 0, 0, 0], ["Cl", "3a", 0, 0, 0.4919], ["O", "9b", 0.1341, 0.8659, 0.4326]], "relaxed_in": "PBE", "starting_structure": "a measured one from the Crystallography Open Database", "before_relaxation": {"space_group": "R3m", "cell": {"a": 6.092, "c": 8.173}, "sites": [["Rb", "3a", 0, 0, 0], ["Cl", "3a", 0, 0, 0.4668], ["O", "9b", 0.1296, 0.8704, 0.3981]]}}, "values": {"volume_Å3_per_atom": 20.1, "density_g_per_cm3": 2.79, "formation_energy_eV_per_atom": -0.726, "band_gap_eV": 5.34, "least_direct_gap_eV": 5.34, "magnetic_order": "none"}, "measured": ["Measured at an unlisted temperature: a = 6.092 Å and c = 8.173 Å (Brunton, Materials Research Bulletin 8, 791, 1973; COD 1524107). The relaxed volume is 14.8% larger. In the measured cell, the relaxed fractional coordinates put every atom within 0.21 Å of its measured place."], "notes_on_the_results": {"notes": ["Relaxed RbClO₃: space group R3m, 5 atoms in the primitive cell, 20.10 Å³ per atom, 2.79 g/cm³", "Neighbours: Rb has 9 O (3 at 3.05 and 6 at 3.19 Å). Cl has 3 O at 1.51 Å. O has 1 Cl at 1.51 Å and 3 Rb (1 at 3.05 and 2 at 3.19 Å).", "Formation energy: −0.726 eV per atom, from bcc Rb (space group Im-3m), Cl₂ molecules and O₂ molecules.", "Magnetism: no moments survive from a start with parallel spins.", "Band gap (PBE): 5.34 eV, direct, at the zone-boundary point k = (0, 0, 1.5). Here k is in the reciprocal axes of the conventional cell."]}, "run_times": {"this_calculation": ["PBE single point, 2 runs (5 atoms): 4 s (108 k-points, spin-polarised) and 5 s (400 k-points) on 4 vCPUs (Intel Xeon).", "PBE relaxation, 2 runs (5 atoms, 108 k-points): 6 s (2 steps) and 7 s (9 steps) on 4 vCPUs (Intel Xeon).", "PBE single point with band energies, 2 runs (5 atoms, 108 k-points): 5 s (bands at 16 k-points) and 7 s (bands at 101 k-points) on 4 vCPUs (Intel Xeon).", "Together these used 2.3 vCPU-minutes."]}}